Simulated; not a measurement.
{"formula": "BaAu2O4", "space_group": "I4_1/a", "property": "point defect", "of": {"defect": "Ba vacancy"}, "method": {"name": "HSE06 supercell at one k-point, with the atoms held where r²SCAN left them after a search in PBEsol, and corrected for its size", "program": "VASP 6.6.1, with our DFT code for the band gap and the permittivities, and pydefect 0.10.1 for the correction", "known_error": "This sort of defect wasn't checked systematically, but donors' levels deeper than 0.1 eV were 0.3 eV from measured ones on average, and anion vacancies' 0.5 eV."}, "notes": ["Charges from +2 to −2 were calculated, in a supercell of 70 atoms whose images lie 10.3 Å apart. There, at one mean-value k-point, away from Γ, VASP relaxed 17 defect structures with PBEsol, and then, with r²SCAN, the best at each charge that the defect held. A relaxation stops, often at its first step in the second functional, once it is predicted to gain under 4 meV more in the first or 8 meV in the second, and that gain is counted. One that runs out of steps may have up to 50 meV left. The size correction (after Kumagai and Oba) uses a static permittivity of 9.5 to 11.4 by axis.", "At a charge of 0 or above, the vacancy's holes can bond the anions around it in many ways. So further starting structures brought those anions together, or moved one towards the empty site. The most promising new structures, if any, were also relaxed in r²SCAN, and count where it finds them clearly lower. A still lower one isn't ruled out.", "The remaining notes are on the crystal's structure and ground state.", "In our tests on compounds of Rh, Ir, Pd, Pt or Au with oxygen or a halogen, the gap in r²SCAN was typically 30 to 50% narrower than HSE06's, which may itself be too wide."], "caution": "Some of these results are doubtful; see the notes after them.", "structure": {"origin_choice": 2, "cell": {"a": 6.472, "c": 10.27}, "sites": [["Ba", "4a", 0, 0.25, 0.125], ["Au", "8d", 0, 0, 0.5], ["O", "16f", 0.1491, 0.0153, 0.3291]], "relaxed_in": "r²SCAN", "starting_structure": "a measured one from the Crystallography Open Database"}, "values": {"host_band_gap_eV": 3.1, "stable_charges": null, "transition_levels": [{"charges": "0/-2", "above_valence_band_eV": null, "below_conduction_band_eV": null}]}, "ground_state": {"method": "r²SCAN", "program": "our DFT code", "energy_above_hull_meV_per_atom": 0, "magnetic_order": "none"}, "notes_on_the_results": {"notes": ["VASP then ran HSE06 on two of the defect's structures and on the perfect cell, with the atoms held. Those are the states that were stable in r²SCAN or might become so, and the hybrid hasn't tested any other charge. The valence-band top is the perfect cell's highest level, moved by r²SCAN's step from its k-point to the true top, and the gap of 3.1 eV is HSE06's by our DFT code. These values leave out spin–orbit coupling, which narrows the ground state's gap by 0.09 eV.", "The study in r²SCAN has these doubts. A separate search, for the crystal's doping limits, found this defect lower, with a formation energy at the valence-band top of 6.47 eV at a charge of −1. So which charges are stable isn't settled, nor is any level or energy that this undercuts. Whether a charge more positive than −1 is stable isn't known, since that turns on an energy that this method can't give. The hybrid ran only on its structures, so a level beside a charge of 0, −1 and −2 isn't settled here either.", "As the Fermi level rises through the gap, the defect's charge seems to go from 0 to −2. (0/−2) isn't settled: at a charge of −1, the search for a trapped hole found only one that has at most a quarter of its orbital on any one atom, and whose depth this method can't give. Such a carrier can still be a small polaron that one atom shares with its neighbours. By r²SCAN or r²SCAN+rVV10, with the self-interaction taken out, most that we examined had over two thirds of their orbital on seven atoms. The charge of 0 may not be stable at all, since the state at a charge of −1 may lie lower. No positive state was found to be stable in the gap.", "Counting from the valence-band top, the study from r²SCAN's energies, in the same gap, has (0/−2) unsettled at 0.32 eV. Not all of that study's levels are settled.", "At a charge of −2, its 8 nearest O (at first 2.77 Å away) move about 0.15 Å outwards. At a charge of 0, its 8 nearest O (at first 2.77 Å away) move about 0.15 Å outwards.", "At a charge of 0 a carrier has a wide orbital, which in so small a cell gains up to 0.12 eV too much by exchange with itself, so it may be bound that much less.", "These further numbers aren't settled. By HSE06's own states, at 0 and −2, (0/−2) lies 0.54 eV above the valence-band top. The energy of a hole in a wide orbital depends on the cell. At its one k-point, the perfect crystal's highest filled level lies 0.02 eV below the valence-band top, and the hole gains up to 0.12 eV by exchange with itself.", "HSE06 often makes so wide a gap too narrow, by a few tenths of an eV or, in the widest, by over 2 eV, so levels may lie further from one edge or both than is given, and one just inside the true gap may be missed."]}, "run_times": {"this_property": ["Our DFT code, r²SCAN single point (14 atoms, 4×4×4 k-mesh): 10 s on 4 vCPUs (AMD EPYC).", "Our DFT code, HSE06 single point with band energies (14 atoms, 4×4×4 k-mesh, bands at 2 k-points): 59 s on 16 vCPUs (AMD EPYC).", "Our DFT code, r²SCAN single point with band energies (14 atoms, 5×5×5 k-mesh, bands at 4 k-points): 13 s on 4 vCPUs (AMD EPYC).", "Our DFT code, r²SCAN DFPT Γ-point phonons, permittivity and Born charges with their ground state (14 atoms, 75 k-points, further k-points of its own for the field's response): 1.7 min on 4 vCPUs (Intel Xeon Platinum 8375C).", "pydefect, finite-size charge corrections, 20 runs: 2 to 5 s each on 4 vCPUs, summing to 52 s.", "Its runs, timed or not, include those on the perfect crystal, and the semilocal search for the defect's structures."]}}